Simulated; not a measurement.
{"formula": "GaAl3N4", "space_group": "Pmn2_1", "property": "phonon spectrum", "method": {"name": "harmonic phonons by finite displacements in r²SCAN", "program": "The DFT code for the forces and phonopy 4.13 for the interpolation, with our own scripts for the force constants and sums", "known_error": "In our tests of r²SCAN on insulators without moments, the highest optical frequency at Γ, without any longitudinal shift, was typically 1.3% from the measured one (91 crystals) and the entropy at 298 K 1.2% (62), with nine in ten within about 6 and 4%, but one soft polar mode was 30% too low."}, "notes": ["The force constants are from frozen waves at 12 distinct wavevectors, on a superlattice that is at least 10 Å across.", "The LO–TO splitting is from Born charges and ε∞ found by perturbation theory with r²SCAN.", "The optical frequencies at Γ are without the shift of the longitudinal modes.", "The sums over the modes are given whether or not the crystal survives to each temperature, and leave out anharmonicity and thermal expansion.", "An instability between the calculated wavevectors could be missed, as could a weak one to a uniform strain.", "The Debye temperature is that of a Debye spectrum with the same mean frequency, and can lie far from the usual one, which rests on the sound waves.", "The dispersion's lines are in the reciprocal axes of the conventional cell, and run from Γ up to the wave that doubles the primitive cell. A point with * is interpolated, which is least sure for the lowest branches, and can make a real mode imaginary. At ζ = 0 the longitudinal modes have their shift for that direction.", "Wavevectors q are in the reciprocal axes of the conventional cell.", "The remaining notes are on the crystal's structure and ground state.", "The gap in r²SCAN is typically 20 to 30% too narrow, by our tests."], "structure": {"cell": {"a": 6.248, "b": 5.41, "c": 5.039}, "sites": [["Ga", "2a", 0, 0.1661, 0], ["Al", "2a", 0, 0.8314, 0.4996], ["Al", "4b", 0.2499, 0.3339, 0.4995], ["N", "2a", 0, 0.1651, 0.3899], ["N", "2a", 0, 0.8248, 0.876], ["N", "4b", 0.2444, 0.6631, 0.3758]], "relaxed_in": "r²SCAN", "starting_structure": "a calculated one from the Alexandria database"}, "values": {"has_imaginary_modes": false, "highest_frequency_cm-1": 888, "optical_frequencies_at_gamma_cm-1": [173, 186, 200, 235, 266, 277, 282, 290, 299, 308, 323, 380, 401, 408, 409, 437, 452, 480, 484, 501, 515, 590, 600, 606, 620, 623, 625, 639, 659, 662, 665, 667, 678, 678, 691, 693, 697, 699, 705, 716, 725, 732, 747, 764, 766], "highest_longitudinal_frequency_at_gamma_cm-1": 888, "frequencies_at_zone_boundary_cm-1": {"q = (1/2, 0, 0)": [136, 136, 144, 144, 212, 212, 254, 254, 271, 271, 304, 304, 357, 357, 364, 364, 397, 397, 433, 433, 472, 472, 488, 488, 600, 600, 614, 614, 632, 632, 660, 660, 667, 667, 684, 684, 689, 689, 696, 696, 714, 714, 723, 723, 738, 738, 851, 851], "q = (0, 1/2, 0)": [140, 144, 149, 161, 176, 216, 217, 237, 260, 269, 307, 308, 321, 334, 336, 350, 390, 406, 454, 455, 469, 493, 495, 508, 595, 598, 605, 614, 616, 623, 661, 662, 665, 668, 673, 675, 676, 683, 692, 692, 719, 725, 731, 732, 740, 750, 825, 856], "q = (0, 0, 1/2)": [147, 147, 148, 148, 190, 190, 240, 240, 251, 251, 280, 280, 319, 319, 337, 337, 367, 367, 470, 470, 506, 506, 525, 525, 604, 604, 612, 612, 631, 631, 659, 659, 671, 671, 674, 674, 690, 690, 701, 701, 724, 724, 741, 741, 744, 744, 817, 817], "q = (1/2, 1/2, 0)": [176, 176, 182, 182, 201, 201, 236, 236, 267, 267, 325, 325, 369, 369, 373, 373, 383, 383, 392, 392, 470, 470, 483, 483, 598, 598, 613, 613, 632, 632, 655, 655, 660, 660, 678, 678, 684, 684, 688, 688, 720, 720, 724, 724, 796, 796, 820, 820], "q = (0, 1/2, 1/2)": [179, 179, 192, 192, 201, 201, 249, 249, 278, 278, 278, 278, 290, 290, 297, 297, 387, 387, 419, 419, 505, 505, 532, 532, 608, 608, 622, 622, 635, 635, 669, 669, 677, 677, 677, 677, 682, 682, 682, 682, 721, 721, 734, 734, 790, 790, 803, 803], "q = (1/2, 0, 1/2)": [180, 180, 187, 187, 202, 202, 247, 247, 261, 261, 270, 270, 334, 334, 376, 376, 382, 382, 396, 396, 491, 491, 523, 523, 590, 590, 626, 626, 635, 635, 653, 653, 668, 668, 681, 681, 690, 690, 704, 704, 719, 719, 724, 724, 796, 796, 810, 810], "q = (1/2, 1/2, 1/2)": [190, 190, 197, 197, 205, 205, 270, 270, 279, 279, 291, 291, 307, 307, 312, 312, 432, 432, 438, 438, 454, 454, 479, 479, 596, 596, 610, 610, 637, 637, 665, 665, 668, 668, 675, 675, 687, 687, 690, 690, 762, 762, 770, 770, 777, 777, 781, 781]}, "dispersion_cm-1": {"(ζ, 0, 0)": {"ζ = 0": [0, 0, 0, 173, 186, 200, 235, 267, 277, 282, 290, 299, 308, 323, 380, 401, 408, 409, 437, 453, 480, 484, 501, 515, 590, 600, 606, 620, 623, 639, 646, 659, 662, 665, 667, 678, 691, 693, 694, 699, 705, 716, 725, 732, 747, 764, 766, 884], "ζ = 1/4*": [71, 75, 127, 184, 185, 199, 250, 273, 278, 278, 283, 286, 336, 348, 352, 386, 408, 412, 439, 445, 473, 478, 489, 505, 600, 603, 606, 617, 623, 637, 653, 660, 665, 672, 678, 681, 683, 686, 700, 700, 704, 721, 723, 728, 737, 744, 810, 876], "ζ = 1/2": [136, 136, 144, 144, 212, 212, 254, 254, 271, 271, 304, 304, 357, 357, 364, 364, 397, 397, 433, 433, 472, 472, 488, 488, 600, 600, 614, 614, 632, 632, 660, 660, 667, 667, 684, 684, 689, 689, 696, 696, 714, 714, 723, 723, 738, 738, 851, 851]}, "(0, ζ, 0)": {"ζ = 0": [0, 0, 0, 173, 186, 200, 235, 266, 277, 282, 292, 299, 309, 323, 380, 401, 408, 409, 438, 452, 480, 485, 501, 515, 590, 600, 606, 620, 625, 639, 640, 659, 665, 667, 678, 678, 682, 693, 697, 699, 705, 716, 725, 731, 747, 760, 764, 888], "ζ = 1/4*": [80, 82, 148, 169, 193, 196, 238, 249, 255, 272, 289, 298, 304, 319, 361, 407, 407, 424, 429, 457, 465, 478, 505, 516, 592, 599, 605, 621, 622, 629, 655, 659, 665, 668, 673, 677, 678, 683, 686, 695, 714, 722, 724, 728, 753, 760, 788, 877], "ζ = 1/2": [140, 144, 149, 161, 176, 216, 217, 237, 260, 269, 307, 308, 321, 334, 336, 350, 390, 406, 454, 455, 469, 493, 495, 508, 595, 598, 605, 614, 616, 623, 661, 662, 665, 668, 673, 675, 676, 683, 692, 692, 719, 725, 731, 732, 740, 750, 825, 856]}, "(0, 0, ζ)": {"ζ = 0": [0, 0, 0, 173, 186, 200, 235, 266, 277, 285, 290, 299, 308, 323, 380, 401, 408, 409, 437, 452, 480, 484, 501, 515, 590, 606, 619, 623, 625, 637, 659, 662, 665, 667, 670, 678, 691, 692, 697, 699, 701, 716, 725, 732, 747, 764, 766, 868], "ζ = 1/4": [85, 85, 159, 172, 179, 186, 239, 251, 260, 263, 264, 279, 319, 328, 353, 357, 390, 433, 437, 473, 482, 506, 512, 516, 594, 598, 623, 625, 626, 626, 657, 662, 665, 667, 675, 676, 691, 693, 698, 702, 709, 723, 729, 740, 756, 760, 765, 855], "ζ = 1/2": [147, 147, 148, 148, 190, 190, 240, 240, 251, 251, 280, 280, 319, 319, 337, 337, 367, 367, 470, 470, 506, 506, 525, 525, 604, 604, 612, 612, 631, 631, 659, 659, 671, 671, 674, 674, 690, 690, 701, 701, 724, 724, 741, 741, 744, 744, 817, 817]}}, "density_of_states": {"bin_width_cm-1": 50, "percent_of_modes": [0, 0, 2, 9, 4, 9, 7, 5, 4, 7, 3, 3, 10, 20, 9, 5, 3, 1]}, "mean_frequency_cm-1": 504, "mean_frequency_by_element_cm-1": {"Ga": 242, "Al": 437, "N": 619}, "debye_temperature_of_the_mean_frequency_K": 966, "widest_gap_cm-1": 58, "branch_groups": [{"branches": 24, "range_cm-1": [0, 532], "kinetic_energy_percent": {"Al": 57, "Ga": 24, "N": 19}}, {"branches": 24, "range_cm-1": [590, 888], "kinetic_energy_percent": {"N": 81, "Al": 18}}], "zero_point_energy_meV_per_atom": 93.7, "vibrational_free_energy_meV_per_atom": {"50 K": 94, "100 K": 93, "200 K": 89, "298 K": 80, "600 K": 23, "1000 K": -106}, "vibrational_entropy_J_per_K_mol_atoms": {"50 K": 0.2, "100 K": 1.6, "200 K": 6.2, "298 K": 11.4, "600 K": 24.7, "1000 K": 36.4}, "isochoric_heat_capacity_J_per_K_mol_atoms": {"50 K": 0.7, "100 K": 3.7, "200 K": 10.4, "298 K": 15.5, "600 K": 21.8, "1000 K": 23.7}, "isochoric_specific_heat_at_298_K_J_per_g_K": 0.6, "mean_on_site_force_constant_N_per_m": {"Ga": 305, "Al": 351, "N": 338}, "rms_displacement_along_one_axis_at_298_K_Å": {"Ga": 0.056, "Al": 0.056, "N": 0.059}, "rms_displacement_along_one_axis_at_0_K_Å": {"Ga": 0.035, "Al": 0.042, "N": 0.048}, "rms_displacement_by_axis_at_298_K_Å": {"Ga": {"a": 0.055, "b": 0.055, "c": 0.057}, "Al": {"a": 0.055, "b": 0.055, "c": 0.057}, "N": {"a": 0.058, "b": 0.059, "c": 0.06}}}, "ground_state": {"method": "r²SCAN", "program": "dft", "energy_above_hull_meV_per_atom": 2, "magnetic_order": "none"}, "notes_on_the_results": {"notes": ["The zone's boundary is listed only where a wave doubles the cell. The softest mode there has 49% of its kinetic energy on Ga, 31% on Al and 20% on N, and moves the atoms mostly along c. Ga moves furthest."]}, "run_times": {"this_property": ["r²SCAN single point, 31 runs (16 atoms, 64 k-points): 11 to 14 s each on 4 vCPUs (AMD EPYC), summing to 6.4 min.", "r²SCAN single point, 93 runs (32 atoms, 32 k-points): 5 to 11 s each on 16 vCPUs (AMD EPYC), summing to 12 min.", "r²SCAN single point, 52 runs (64 atoms, 16 k-points): 14 to 35 s each on 16 vCPUs (Intel Xeon), summing to 22 min.", "r²SCAN DFPT permittivity and Born charges with their ground state (16 atoms, 54 k-points, further k-points of its own for the field's response): 11 s on 16 vCPUs (AMD EPYC).", "phonopy, phonon spectrum and thermal properties from given force constants (16 atoms): 4 s on 4 vCPUs (AMD EPYC).", "phonopy, phonon density of states from given force constants (16 atoms): 2 s on 4 vCPUs (AMD EPYC).", "phonopy, phonon dispersion from given force constants (16 atoms): 2 s on 4 vCPUs (AMD EPYC).", "Together these used 9.7 vCPU-hours."]}}